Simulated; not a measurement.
{"material": "amorphous SiO₂/largely crystalline HfO₂ with an oxide layer of Th, at 3.6×10¹⁴ cations/cm²", "family": "thinner and thicker dipole layers between amorphous silica and largely crystalline hafnia", "design": {"dopant": "Th", "codopant": null, "share": 50, "cations": 4}, "added_cations_1e14_per_cm2": {"Th": 3.63}, "method": "Learned potentials made this structure. NEP89 quenched the two films, and PET-MAD relaxed them, and then, with every mass set to 25 u, melted the middle of the stack at 5000 K, held it at 3200 K for 4.5 ps, cooled it to 1400 K in 9 ps and then to 100 K, and relaxed it. r²SCAN at 500 eV (PAW, Γ point, dipole correction) then relaxed it for up to 12 steps, towards 0.12 eV/Å. Atoms tagged 0 stayed where the potentials put them, and those tagged 2 moved as one body. The undoped stacks' and crystalline oxides' values were calculated beforehand in the DFT code, with the same PAW files. A threshold shift is the vacuum step of a blank, which is the same stack with a layer of HfO₂, less this stack's. The blank's layer has as many cations as this one. What HSE06 adds to the blank is taken from a blank with eight. No cell was tested for whether bonds still join the silica to the hafnia.", "check_against_measurements": "At this dose the method failed its check. With La, Al and Y, mean shifts from the blank were 0.165 V off, where predicting no shift gives 0.166, though the three came out in the measured order. From the stack with no layer, which wasn't the check's zero, they were 0.05 V off. The measured values were interpolated or scaled from other doses, and the other elements and quantities are unchecked at this one. No measured shift was compared for Th.", "limits": "There is no silicon channel, gate metal or fixed charge, and the layer was put at the interface by hand. The potentials have no explicit long-range electrostatics. PET-MAD's energies favour large dipoles more than r²SCAN's do, so it probably exaggerates differences between layers. The slab's free faces can set its gap. The melt's height is fixed by an assumed volume for each oxide, which the added thickness mostly repeats.", "note": "This is one small glass. Its step scatters from glass to glass by 0.6 to 1.2 V, depending on the layer, so only the mean of many is a prediction. A state's shares are as the DFT code divides it among the atoms, and another division would give other shares.", "zero_of_the_shifts": "The blank only adds HfO₂ to HfO₂, which should shift nothing, yet its vacuum step lies 0.21 ± 0.05 V from that of the stack with no layer, for an unknown cause. So the zero of these shifts is unsure by about that much, and those from the blank were mostly more negative than the measured ones.", "threshold_shift_of_all_cells_V": {"mean": -0.391, "standard_error": 0.071, "cells": 128, "mean_from_the_stack_with_no_layer": -0.178}, "r2SCAN": {"vacuum_step_hafnia_less_silica_eV": -0.63, "slab_gap_eV": 4.493, "highest_filled_state_shares": {"O": 0.94, "Si": 0.0, "Hf": 0.05, "Th": 0.01}, "lowest_empty_state_shares": {"O": 0.45, "Si": 0.01, "Hf": 0.49, "Th": 0.06}, "threshold_shift_V": -0.901, "largest_force_left_eV_per_angstrom": 0.063, "dopants": {"Th": {"effective_coordination_number": 5.17, "oxygen_bond_angstrom": 2.318, "share_of_its_oxygens_on_Si": 0.4, "share_of_its_oxygens_on_Hf": 0.75}}, "Si_O_Si_bridges": 43, "oxygens_on_one_Si": 10, "O_O_bonds": 0}, "structure_from_the_learned_potentials": {"cell_angstrom": [10.5, 10.5, 28.0], "elements": "O O O O O O Si O Si Si Si O O O O O Si Si Si O O O O O O Si Si Si O O O Si O O O O Si O O O O Si O O O O Si Si O O Si Si O O Si O O O O O Si Si Si Si O O O Si O O O Si O O Hf O O Hf Hf Hf O O O Hf O O O O Hf O O O Hf O O Hf O O O O Hf O Hf O O Hf O O O O O O Hf Hf Hf O Hf Hf O O O Hf Hf O Hf O O O Hf O Hf O O O O O O O O Hf Hf O O Hf O Th O O O O O Th Th O Th O", "tags": "010001100100101110101101100111011110100001101111011100001100000110101010222211121121122122122121222111221222211122111111122211121211212121222211111111111111", "positions_angstrom": [[2.609, 7.785, 8.156], [5.787, 6.703, 11.06], [5.663, 5.964, 8.373], [4.306, 8.141, 6.208], [8.296, 1.01, 6.045], [8.097, 8.311, 11.623], [7.614, 9.976, 14.199], [8.242, 5.737, 7.368], [5.286, 4.387, 8.307], [0.074, 3.791, 11.928], [10.488, 8.053, 6.322], [6.395, 3.799, 7.298], [3.646, 2.445, 11.913], [2.153, 3.563, 5.588], [5.208, 4.21, 9.968], [1.155, 9.619, 9.499], [2.526, 2.187, 13.081], [8.825, 5.439, 5.882], [1.271, 8.083, 9.003], [3.838, 4.085, 7.645], [4.838, 0.984, 10.153], [3.369, 5.798, 11.276], [0.274, 1.742, 5.878], [9.323, 3.602, 12.921], [4.837, 0.299, 12.785], [6.728, 1.001, 6.375], [0.624, 3.317, 6.122], [3.612, 10.205, 13.716], [7.892, 6.765, 9.607], [9.502, 0.054, 10.631], [6.477, 1.127, 8.003], [5.803, 0.192, 9.152], [1.095, 2.71, 12.55], [6.983, 10.053, 10.073], [5.388, 4.687, 12.622], [6.797, 8.0, 7.392], [0.768, 3.321, 9.256], [1.538, 8.068, 5.804], [9.853, 0.628, 8.073], [2.889, 5.972, 6.133], [6.051, 10.086, 5.951], [1.846, 5.645, 10.806], [1.047, 1.734, 9.551], [4.785, 4.361, 5.228], [2.322, 0.585, 13.274], [1.886, 4.381, 9.769], [4.959, 1.505, 11.69], [0.124, 0.374, 9.476], [9.567, 6.902, 5.584], [10.062, 3.576, 10.373], [8.113, 9.919, 11.238], [7.399, 6.919, 11.137], [9.976, 4.324, 5.552], [4.895, 9.647, 8.273], [7.15, 6.618, 8.185], [6.222, 2.207, 5.391], [0.81, 5.24, 12.0], [1.254, 7.03, 10.22], [7.487, 4.775, 5.119], [0.604, 3.731, 7.677], [3.409, 4.463, 6.111], [5.507, 8.925, 6.954], [6.265, 3.812, 5.677], [4.902, 5.327, 11.199], [3.536, 8.611, 13.628], [0.049, 7.833, 7.974], [1.153, 4.27, 16.922], [2.859, 7.511, 6.573], [7.918, 5.85, 12.26], [9.984, 9.557, 5.973], [6.36, 2.274, 11.91], [9.77, 0.587, 6.466], [8.866, 3.531, 20.867], [1.873, 8.782, 20.874], [7.116, 10.196, 21.352], [3.616, 1.136, 22.881], [8.791, 4.556, 17.233], [3.796, 0.511, 17.274], [1.81, 3.582, 18.723], [5.368, 2.283, 22.455], [0.087, 7.42, 18.926], [6.976, 7.396, 18.761], [3.622, 8.827, 22.832], [0.035, 0.666, 17.45], [8.818, 7.162, 17.036], [1.869, 6.06, 21.064], [7.119, 6.387, 22.876], [0.109, 9.892, 19.194], [7.118, 4.946, 21.351], [1.869, 3.532, 20.87], [7.318, 0.639, 15.257], [5.371, 3.529, 20.868], [3.617, 10.195, 21.356], [3.888, 7.756, 17.933], [8.868, 8.78, 20.87], [7.296, 3.839, 12.658], [0.119, 6.386, 22.878], [5.366, 0.808, 21.066], [7.118, 1.137, 22.877], [6.546, 8.71, 14.327], [0.133, 6.062, 17.305], [3.29, 2.206, 18.312], [8.867, 2.284, 22.452], [3.619, 3.578, 22.826], [6.522, 6.421, 15.71], [1.87, 7.531, 22.456], [1.868, 0.81, 21.066], [0.117, 1.138, 22.879], [3.62, 6.385, 22.877], [5.358, 1.904, 17.004], [3.07, 2.917, 14.408], [3.576, 4.566, 19.25], [0.118, 10.197, 21.355], [3.618, 4.946, 21.35], [8.888, 8.562, 18.731], [8.89, 9.949, 17.27], [5.212, 3.267, 18.7], [7.188, 5.811, 17.552], [7.146, 4.656, 19.258], [3.742, 10.023, 19.175], [5.55, 9.775, 17.155], [5.369, 7.532, 22.452], [1.868, 2.283, 22.454], [0.117, 8.828, 22.83], [5.394, 8.676, 18.843], [3.855, 5.919, 14.976], [7.193, 3.797, 14.558], [8.868, 0.807, 21.064], [1.858, 8.525, 18.537], [5.366, 8.78, 20.867], [7.148, 0.732, 17.311], [7.151, 9.964, 19.191], [5.369, 6.058, 21.062], [8.837, 2.009, 17.088], [7.116, 8.829, 22.827], [0.084, 4.768, 19.209], [7.118, 3.58, 22.828], [1.873, 10.168, 17.313], [0.115, 3.579, 22.825], [0.118, 4.947, 21.352], [8.869, 7.532, 22.455], [8.869, 6.059, 21.064], [0.22, 2.179, 18.789], [8.825, 3.25, 18.801], [5.499, 4.592, 17.246], [9.903, 3.353, 15.381], [7.79, 0.086, 12.668], [10.031, 5.668, 15.214], [1.552, 7.365, 16.925], [7.052, 2.172, 18.86], [9.002, 9.121, 14.459], [4.855, 4.093, 15.074], [8.412, 7.082, 14.541], [0.572, 1.649, 15.79], [4.539, 7.891, 15.473], [3.863, 10.426, 15.322]]}, "structure_after_r2SCAN": {"cell_angstrom": [10.5, 10.5, 28.0], "elements": "O O O O O O Si O Si Si Si O O O O O Si Si Si O O O O O O Si Si Si O O O Si O O O O Si O O O O Si O O O O Si Si O O Si Si O O Si O O O O O Si Si Si Si O O O Si O O O Si O O Hf O O Hf Hf Hf O O O Hf O O O O Hf O O O Hf O O Hf O O O O Hf O Hf O O Hf O O O O O O Hf Hf Hf O Hf Hf O O O Hf Hf O Hf O O O Hf O Hf O O O O O O O O Hf Hf O O Hf O Th O O O O O Th Th O Th O", "tags": "010001100100101110101101100111011110100001101111011100001100000110101010222211121121122122122121222111221222211122111111122211121211212121222211111111111111", "positions_angstrom": [[2.609, 7.785, 8.156], [5.774, 6.766, 11.015], [5.663, 5.964, 8.373], [4.306, 8.141, 6.208], [8.296, 1.01, 6.045], [8.087, 8.348, 11.6], [7.53, 10.035, 14.101], [8.242, 5.737, 7.368], [5.286, 4.387, 8.307], [0.037, 3.833, 11.857], [10.488, 8.053, 6.322], [6.395, 3.799, 7.298], [3.621, 2.526, 11.841], [2.153, 3.563, 5.588], [5.197, 4.236, 9.962], [1.17, 9.648, 9.469], [2.47, 2.18, 12.963], [8.825, 5.439, 5.882], [1.272, 8.106, 8.998], [3.838, 4.085, 7.645], [4.795, 1.024, 10.085], [3.36, 5.86, 11.238], [0.274, 1.742, 5.878], [9.276, 3.624, 12.825], [4.806, 0.373, 12.708], [6.728, 1.001, 6.375], [0.624, 3.317, 6.122], [3.538, 10.199, 13.52], [7.907, 6.782, 9.591], [9.5, 0.067, 10.605], [6.477, 1.127, 8.003], [5.784, 0.203, 9.14], [1.052, 2.736, 12.434], [6.964, 10.053, 10.038], [5.375, 4.741, 12.567], [6.797, 8.0, 7.392], [0.772, 3.346, 9.248], [1.538, 8.068, 5.804], [9.853, 0.628, 8.073], [2.889, 5.972, 6.133], [6.051, 10.086, 5.951], [1.835, 5.684, 10.789], [1.04, 1.762, 9.555], [4.785, 4.361, 5.228], [2.261, 0.568, 13.02], [1.88, 4.42, 9.752], [4.92, 1.571, 11.609], [0.133, 0.395, 9.471], [9.567, 6.902, 5.584], [10.032, 3.64, 10.304], [8.1, 9.953, 11.195], [7.388, 6.964, 11.105], [9.976, 4.324, 5.552], [4.895, 9.647, 8.273], [7.15, 6.618, 8.185], [6.222, 2.207, 5.391], [0.792, 5.268, 11.972], [1.236, 7.07, 10.222], [7.487, 4.775, 5.119], [0.604, 3.731, 7.677], [3.409, 4.463, 6.111], [5.507, 8.925, 6.954], [6.265, 3.812, 5.677], [4.888, 5.387, 11.156], [3.511, 8.61, 13.378], [0.049, 7.833, 7.974], [0.981, 4.255, 16.768], [2.859, 7.511, 6.573], [7.903, 5.869, 12.189], [9.984, 9.557, 5.973], [6.333, 2.326, 11.779], [9.77, 0.587, 6.466], [8.676, 3.489, 20.689], [1.683, 8.74, 20.696], [6.927, 10.153, 21.175], [3.427, 1.094, 22.703], [8.624, 4.562, 17.068], [3.611, 0.493, 17.082], [1.632, 3.538, 18.557], [5.178, 2.24, 22.277], [-0.087, 7.4, 18.783], [6.795, 7.389, 18.57], [3.432, 8.785, 22.654], [-0.147, 0.645, 17.268], [8.664, 7.164, 16.881], [1.68, 6.018, 20.887], [6.929, 6.344, 22.699], [-0.067, 9.864, 19.008], [6.928, 4.903, 21.173], [1.679, 3.49, 20.692], [7.165, 0.702, 15.126], [5.182, 3.487, 20.69], [3.428, 10.152, 21.178], [3.759, 7.754, 17.683], [8.678, 8.738, 20.693], [7.262, 3.864, 12.564], [-0.07, 6.344, 22.701], [5.177, 0.766, 20.889], [6.929, 1.095, 22.699], [6.484, 8.756, 14.208], [-0.019, 6.057, 17.167], [3.098, 2.18, 18.123], [8.678, 2.241, 22.274], [3.43, 3.535, 22.648], [6.392, 6.408, 15.516], [1.681, 7.489, 22.279], [1.679, 0.767, 20.888], [-0.072, 1.095, 22.701], [3.43, 6.342, 22.699], [5.172, 1.907, 16.835], [2.982, 2.834, 14.336], [3.395, 4.537, 19.071], [-0.071, 10.154, 21.177], [3.429, 4.903, 21.173], [8.713, 8.545, 18.564], [8.694, 9.939, 17.116], [5.025, 3.253, 18.528], [7.022, 5.799, 17.381], [6.975, 4.648, 19.081], [3.538, 9.977, 18.992], [5.382, 9.791, 16.985], [5.179, 7.49, 22.275], [1.679, 2.24, 22.277], [-0.072, 8.786, 22.652], [5.22, 8.671, 18.665], [3.717, 5.876, 14.833], [7.13, 3.744, 14.443], [8.678, 0.764, 20.886], [1.68, 8.534, 18.368], [5.177, 8.738, 20.69], [6.969, 0.737, 17.17], [6.959, 9.947, 19.024], [5.179, 6.015, 20.884], [8.68, 2.001, 16.947], [6.926, 8.786, 22.649], [-0.099, 4.737, 19.04], [6.929, 3.537, 22.651], [1.697, 10.154, 17.136], [-0.074, 3.537, 22.648], [-0.072, 4.905, 21.174], [8.679, 7.49, 22.278], [8.68, 6.017, 20.887], [0.057, 2.15, 18.619], [8.656, 3.243, 18.634], [5.347, 4.588, 17.088], [9.774, 3.364, 15.262], [7.732, 0.166, 12.583], [9.912, 5.682, 15.072], [1.38, 7.363, 16.772], [6.871, 2.167, 18.696], [8.937, 9.227, 14.375], [4.768, 4.074, 14.931], [8.343, 7.161, 14.451], [0.41, 1.614, 15.619], [4.418, 7.857, 15.27], [3.684, 10.382, 15.141]]}, "run_times": ["melt and quench of 2 cells with the learned potential PET-MAD, 64 runs (156 atoms): 2,173 to 4,870 s each on 4 vCPUs (AMD EPYC, Intel Xeon).", "r²SCAN relaxation, 128 runs (156 atoms): 116 to 802 s each on 16 vCPUs (AMD EPYC, Intel Xeon).", "HSE06 single point, 4 runs (156 atoms): 356 to 681 s each on 16 vCPUs (AMD EPYC, Intel Xeon)."]}